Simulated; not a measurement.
{"formula": "YSc2Cu4Ge4", "space_group": "Immm", "property": "plasma frequency and Fermi velocity", "method": {"name": "r²SCAN", "program": "The DFT code and BoltzTraP2 26.3.1", "known_error": "In our tests on 28 metals, its plasma frequencies missed the measured ones by 13% in the median and were mostly too high, most of all in the magnets Fe and FeSn, at 1.7 and 2.6 times the measured."}, "notes": ["BoltzTraP2 interpolated the bands from 520 irreducible k-points. The sums over the Fermi surface are at 300 K, without spin–orbit coupling. The plasma frequency is Drude's, unscreened. All electrons are taken to have one mean free path λ, which isn't calculated. Correlations that make electrons heavier are left out."], "values": {"plasma_frequency_eV": 3.11, "rms_fermi_velocity_1e5_m_per_s": 5.72, "resistivity_times_mean_free_path_1e-16_ohm_m2": 30.6, "lowest_plasma_frequency_eV": 2.45, "highest_plasma_frequency_eV": 3.66, "resistivity_times_mean_free_path_along_best_axis_1e-16_ohm_m2": 24.3, "resistivity_times_mean_free_path_along_worst_axis_1e-16_ohm_m2": 46.2}, "structure": {"cell": {"a": 4.02, "b": 6.641, "c": 13.425}, "sites": [["Y", "2a", 0, 0, 0], ["Sc", "4j", 0.5, 0, 0.3729], ["Cu", "8l", 0, 0.3079, 0.3282], ["Ge", "4h", 0, 0.186, 0.5], ["Ge", "4i", 0, 0, 0.2216]], "relaxed_in": "r²SCAN", "starting_structure": "a calculated one from the Open Quantum Materials Database"}, "ground_state": {"method": "r²SCAN", "program": "dft", "energy_above_hull_meV_per_atom": 0, "magnetic_order": "none"}, "notes_on_the_results": {"notes": ["The plasma frequency is 3.66 eV along a, 3.09 along b and 2.45 along c, with a root mean square of 3.11. On their own k-mesh, these sums have 0.18 states per eV and atom at the Fermi level.", "The resistivity times λ is 24.3 × 10⁻¹⁶ Ω m² along a, 28.5 along b and 46.2 along c, with a harmonic mean of 30.6."]}, "run_times": {"this_property": ["r²SCAN single point with band energies, 5 runs (11 atoms, 240 k-points): from 11 s (bands at 77 k-points) to 28 s (bands at 320 k-points) on 16 vCPUs (AMD EPYC), summing to 93 s.", "BoltzTraP2, band interpolation and Boltzmann transport, 3 runs (11 atoms, 4 bands): from 4 s (77 irreducible k-points) to 5 s (520 irreducible k-points) on 4 vCPUs (AMD EPYC), summing to 13 s.", "Together these used 26 vCPU-minutes."]}}